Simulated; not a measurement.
{"material": "amorphous Sc₀.₉Al₀.₁O₁.₅ on monolayer MoS₂", "family": "amorphous insulators on monolayer channels", "design": {"channel": "MoS2", "host": "Sc", "guest": "Al", "share": 0.1, "nitrogen": 0}, "what": "one periodic stack of amorphous Sc₀.₉Al₀.₁O₁.₅ and monolayer MoS₂, with two interfaces", "formula": "Al5Mo12Sc43H8O76S24", "method": "A stack is periodic, with one perfect trigonal prismatic sheet of 12 formula units between the two faces of a film of the insulator. The film was melted and quenched alone by the learned potential PET-MAD, with every mass set to 25 u, and four hydrogens on each face, which extra anions balance (two H₂O in an oxide). Restraints kept it within 21 Å, the anions apart, and each hydrogen on an anion near its face. That potential, with D3's dispersion, laid the sheet on the film and set the stack's height. Then r²SCAN+rVV10 relaxed its atoms for up to about eight steps at Γ, and r²SCAN at one other k-point lined up the sheet and the film's middle by the potentials at their atoms. The insulator's edges are medians over 6 cells of the glass alone, which PET-MAD quenched and r²SCAN relaxed. They are from PBE0 with 1/ε∞ of exact exchange, in one snapshot of PET-MAD's zero-point and 300 K vibrations. The sheet is cut from the 2H crystal, as r²SCAN+rVV10 relaxes that. Its edges are the free sheet's in HSE06, each moved as spin–orbit coupling moves r²SCAN's. The code is our DFT code, but for the crystal, the spin–orbit shifts and the glass's ε∞, which are VASP's.", "check_against_measurements": {"summary": "This method failed its check, against 20 barriers for holes by photoemission on MoS₂ and WS₂ of one or more layers. A change of insulator was 1.31 eV off (root mean square), where 0.5 was allowed and predicting no change gives 1.28. The values were 1.0 eV off, and the worst, one each of TiO₂ and ZnO, 2.5 eV. Three changes of channel on silica were 0.95 eV off, against 0.57. Six conduction edges by internal photoemission were from 0.4 eV too low to 1.4 eV too high. These figures are from before hydrogen was tethered to the anions in the melt. The channel's gap, which the barrier for electrons subtracts, is unchecked, as are the density, the permittivity and the bonds.", "properties": {}}, "caveats": ["The barriers rest on the dipoles of the film's faces, which the potential and the assumed amount of hydrogen set, and the standard errors leave that out. The potential feels no long-range field, and nothing keeps a film unpolarised. So a stack's barriers are for the film's middle, between faces whose own can differ by 2 eV. An insulator that is grown on a sheet may meet it quite differently, and its screening of the sheet's gap isn't included.", "A stack has a gap if r²SCAN gives it over 0.3 eV at its one k-point. The others are averaged in, and the mean is unsound if they are the majority.", "By our own rule, a cell is partly crystallised if its cations' strongest Bragg peak is over half a perfect crystal's. Glassy ones have 0.15 to 0.4 of it, and some lie between.", "The hybrid's gaps of these glasses can miss those of real films by about 2 eV either way. Silica's is 9.9 eV against a measured 8.9 (Afanas'ev and Stesmans, 2000).", "The quick quench leaves defects in some films, such as molecules of water, or silicon with under four anions."], "this_stack": {"electron_barrier_ev": 2.719, "hole_barrier_ev": 1.153, "r2scan_gap_at_one_k_point_ev": 2.033}, "mean_of_all_stacks": {"electron_barrier_ev": 2.825, "hole_barrier_ev": 1.046, "percent_with_a_gap": 100.0}, "partly_crystallised": false, "strongest_bragg_peak_of_the_cations": 0.324, "closest_pair_across_without_hydrogen": {"atoms": "S–O", "angstrom": 2.73}, "hydrogens_on_no_anion": 0, "quench_ps": 14.4, "structure_from_learned_potential": {"lattice_angstrom": [[11.0, 0.0, 0.0], [-5.5, 9.526, 0.0], [0.0, 0.0, 22.768]], "sites_fractional": [["Mo", 0.1509, 0.6668, 0.0536], ["S", 0.8181, 0.3327, 0.9853], ["S", 0.8159, 0.3336, 0.1201], ["Mo", 0.3166, 0.9974, 0.054], ["S", 0.9858, 0.6679, 0.9849], ["S", 0.9832, 0.6653, 0.122], ["Mo", 0.1503, 0.1657, 0.0546], ["S", 0.8178, 0.8331, 0.9849], ["S", 0.8157, 0.8312, 0.1212], ["Mo", 0.317, 0.4996, 0.0533], ["S", 0.9835, 0.1658, 0.9858], ["S", 0.9808, 0.1672, 0.122], ["Mo", 0.4819, 0.83, 0.0533], ["S", 0.1505, 0.5005, 0.985], ["S", 0.1504, 0.5002, 0.1218], ["Mo", 0.4826, 0.3314, 0.0533], ["S", 0.1507, 0.9997, 0.986], ["S", 0.1509, 0.9981, 0.1223], ["Mo", 0.649, 0.6655, 0.0521], ["S", 0.3154, 0.3313, 0.9857], ["S", 0.3179, 0.3337, 0.1222], ["Mo", 0.8153, 0.9976, 0.0535], ["S", 0.4817, 0.665, 0.9839], ["S", 0.4837, 0.6651, 0.1218], ["Mo", 0.6492, 0.1635, 0.053], ["S", 0.3169, 0.8326, 0.9852], ["S", 0.3165, 0.8318, 0.1223], ["Mo", 0.8184, 0.5004, 0.0523], ["S", 0.4808, 0.164, 0.9859], ["S", 0.4838, 0.1648, 0.1217], ["Mo", 0.9841, 0.8322, 0.0537], ["S", 0.6492, 0.4976, 0.984], ["S", 0.6512, 0.5001, 0.1196], ["Mo", 0.9841, 0.3343, 0.0533], ["S", 0.6491, 0.9955, 0.9852], ["S", 0.6478, 0.9957, 0.1211], ["Sc", 0.7888, 0.9827, 0.3753], ["Sc", 0.0871, 0.0546, 0.7282], ["Sc", 0.8507, 0.7453, 0.5425], ["Sc", 0.6728, 0.5287, 0.6543], ["O", 0.8688, 0.9185, 0.7277], ["Sc", 0.8143, 0.3592, 0.7201], ["O", 0.2801, 0.1191, 0.5659], ["O", 0.5416, 0.8509, 0.4851], ["O", 0.0896, 0.2487, 0.7175], ["O", 0.967, 0.6862, 0.4432], ["Sc", 0.945, 0.7527, 0.6951], ["O", 0.7413, 0.9181, 0.2819], ["O", 0.7358, 0.8412, 0.5489], ["Sc", 0.5671, 0.5004, 0.3037], ["Sc", 0.5386, 0.67, 0.517], ["Sc", 0.4368, 0.8833, 0.5547], ["O", 0.6742, 0.3325, 0.7821], ["O", 0.1118, 0.8846, 0.7544], ["O", 0.4588, 0.3603, 0.8041], ["O", 0.8948, 0.8711, 0.3702], ["O", 0.1282, 0.2824, 0.4829], ["O", 0.3695, 0.7075, 0.3781], ["O", 0.6354, 0.135, 0.7083], ["O", 0.0142, 0.4661, 0.3914], ["O", 0.4326, 0.437, 0.6915], ["O", 0.766, 0.4036, 0.4613], ["O", 0.2957, 0.1391, 0.69], ["O", 0.445, 0.3234, 0.3535], ["Sc", 0.3204, 0.3404, 0.4329], ["Sc", 0.2106, 0.4731, 0.5358], ["O", 0.5924, 0.9521, 0.3619], ["O", 0.5752, 0.3505, 0.2378], ["Sc", 0.0326, 0.2817, 0.638], ["Sc", 0.8024, 0.915, 0.638], ["Al", 0.2666, 0.8949, 0.7818], ["O", 0.7171, 0.6535, 0.2459], ["Sc", 0.672, 0.5042, 0.8156], ["O", 0.5887, 0.0915, 0.5285], ["Sc", 0.5373, 0.9343, 0.6896], ["O", 0.657, 0.9888, 0.6145], ["O", 0.8605, 0.5386, 0.6734], ["Sc", 0.4291, 0.8908, 0.4198], ["O", 0.214, 0.3211, 0.5931], ["O", 0.7504, 0.5201, 0.3494], ["O", 0.0228, 0.5328, 0.7487], ["O", 0.3325, 0.8284, 0.7249], ["O", 0.1563, 0.424, 0.8212], ["O", 0.0607, 0.1284, 0.8152], ["Al", 0.9506, 0.5184, 0.4543], ["Sc", 0.7375, 0.0234, 0.5252], ["O", 0.9304, 0.109, 0.5839], ["Sc", 0.3958, 0.3015, 0.6186], ["O", 0.5539, 0.2934, 0.562], ["O", 0.4184, 0.0556, 0.7966], ["O", 0.3076, 0.9024, 0.4952], ["Sc", 0.3352, 0.106, 0.3603], ["O", 0.3143, 0.5895, 0.7223], ["O", 0.849, 0.3082, 0.6306], ["O", 0.4845, 0.1104, 0.4125], ["O", 0.2315, 0.7463, 0.8297], ["Sc", 0.4736, 0.2294, 0.7456], ["O", 0.2427, 0.8847, 0.3751], ["Sc", 0.3476, 0.443, 0.7713], ["O", 0.1004, 0.7456, 0.6369], ["O", 0.5881, 0.9071, 0.7821], ["Sc", 0.8648, 0.1081, 0.2525], ["Sc", 0.4346, 0.5997, 0.6499], ["Sc", 0.9538, 0.5689, 0.3083], ["O", 0.5027, 0.3449, 0.4639], ["O", 0.8737, 0.4597, 0.2413], ["O", 0.7997, 0.54, 0.5617], ["Sc", 0.4314, 0.1432, 0.4996], ["Sc", 0.5219, 0.7632, 0.3135], ["O", 0.4283, 0.8429, 0.2636], ["Sc", 0.2388, 0.8295, 0.2873], ["Sc", 0.782, 0.6764, 0.4034], ["O", 0.7127, 0.1545, 0.2295], ["O", 0.3718, 0.0497, 0.2814], ["O", 0.0432, 0.5048, 0.5151], ["O", 0.1502, 0.6167, 0.2893], ["O", 0.8657, 0.5102, 0.8587], ["O", 0.8121, 0.7363, 0.6307], ["O", 0.5307, 0.53, 0.589], ["Sc", 0.9514, 0.5144, 0.5974], ["O", 0.6881, 0.6202, 0.4828], ["O", 0.4196, 0.986, 0.6255], ["O", 0.677, 0.1675, 0.8844], ["O", 0.617, 0.6667, 0.3573], ["O", 0.0261, 0.7718, 0.2817], ["Sc", 0.6498, 0.1193, 0.8022], ["Sc", 0.1347, 0.8881, 0.4514], ["O", 0.0022, 0.0292, 0.2407], ["Sc", 0.0637, 0.547, 0.8312], ["Sc", 0.6262, 0.1821, 0.6145], ["O", 0.6685, 0.2449, 0.3237], ["O", 0.4935, 0.6244, 0.8058], ["O", 0.5824, 0.3185, 0.6674], ["Sc", 0.398, 0.7326, 0.7923], ["O", 0.5972, 0.774, 0.6835], ["O", 0.0215, 0.9166, 0.5144], ["O", 0.864, 0.2429, 0.782], ["Al", 0.7165, 0.3136, 0.2518], ["Sc", 0.0064, 0.275, 0.4111], ["O", 0.7262, 0.6177, 0.7399], ["O", 0.3662, 0.5183, 0.4785], ["O", 0.0412, 0.9675, 0.6468], ["Sc", 0.6925, 0.7801, 0.7699], ["Sc", 0.8853, 0.8352, 0.2806], ["O", 0.1929, 0.3502, 0.3715], ["Sc", 0.2238, 0.9705, 0.6311], ["Sc", 0.1012, 0.1238, 0.5383], ["Al", 0.0297, 0.2643, 0.7886], ["O", 0.3964, 0.5493, 0.2824], ["Sc", 0.2212, 0.5357, 0.3457], ["Sc", 0.6272, 0.3223, 0.3934], ["O", 0.7543, 0.7152, 0.8471], ["O", 0.8478, 0.0938, 0.4501], ["O", 0.1229, 0.494, 0.6253], ["Al", 0.655, 0.4412, 0.5119], ["Sc", 0.5539, 0.0431, 0.2888], ["O", 0.9122, 0.1642, 0.3351], ["O", 0.2396, 0.1113, 0.4398], ["O", 0.3843, 0.6774, 0.576], ["Sc", 0.1717, 0.6388, 0.6902], ["H", 0.7337, 0.6119, 0.2117], ["H", 0.0818, 0.0534, 0.2158], ["H", 0.3627, 0.5401, 0.2427], ["H", 0.4864, 0.2634, 0.2414], ["H", 0.0642, 0.1063, 0.8556], ["H", 0.847, 0.7571, 0.8639], ["H", 0.8158, 0.4147, 0.874], ["H", 0.5981, 0.1523, 0.9079]]}, "structure_after_r2scan": {"lattice_angstrom": [[11.0, 0.0, 0.0], [-5.5, 9.526, 0.0], [0.0, 0.0, 22.768]], "sites_fractional": [["Mo", 0.0828, 0.6671, 0.0501], ["S", 0.751, 0.3366, 0.9837], ["S", 0.7489, 0.3333, 0.1185], ["Mo", 0.251, 0.0002, 0.0485], ["S", 0.9161, 0.6677, 0.9818], ["S", 0.9179, 0.669, 0.1193], ["Mo", 0.084, 0.1675, 0.0493], ["S", 0.7497, 0.8352, 0.9816], ["S", 0.7496, 0.8331, 0.1191], ["Mo", 0.2499, 0.4999, 0.0493], ["S", 0.9149, 0.167, 0.9818], ["S", 0.9186, 0.1672, 0.1192], ["Mo", 0.4155, 0.8319, 0.0505], ["S", 0.0827, 0.5004, 0.9809], ["S", 0.0846, 0.5013, 0.1187], ["Mo", 0.4171, 0.3337, 0.0492], ["S", 0.0829, 0.0003, 0.9802], ["S", 0.0865, 0.0009, 0.1165], ["Mo", 0.5831, 0.6673, 0.0497], ["S", 0.2503, 0.3336, 0.9804], ["S", 0.2507, 0.3336, 0.1181], ["Mo", 0.7489, 0.9999, 0.0509], ["S", 0.4166, 0.667, 0.9808], ["S", 0.4157, 0.6651, 0.1188], ["Mo", 0.5831, 0.166, 0.0502], ["S", 0.25, 0.8322, 0.981], ["S", 0.2494, 0.8343, 0.1187], ["Mo", 0.7501, 0.5021, 0.0512], ["S", 0.4186, 0.1675, 0.9804], ["S", 0.4155, 0.1662, 0.1179], ["Mo", 0.9165, 0.8342, 0.0498], ["S", 0.5848, 0.5013, 0.981], ["S", 0.581, 0.5004, 0.1184], ["Mo", 0.9169, 0.3345, 0.0507], ["S", 0.5819, 0.9973, 0.9825], ["S", 0.5804, 0.9979, 0.119], ["Sc", 0.8059, 0.982, 0.3763], ["Sc", 0.1043, 0.0563, 0.7276], ["Sc", 0.8702, 0.7429, 0.5435], ["Sc", 0.6895, 0.5272, 0.6577], ["O", 0.888, 0.9158, 0.728], ["Sc", 0.837, 0.3595, 0.7209], ["O", 0.3007, 0.1191, 0.5671], ["O", 0.5605, 0.8486, 0.4869], ["O", 0.0948, 0.244, 0.718], ["O", 0.9857, 0.6849, 0.4437], ["Sc", 0.9614, 0.7506, 0.697], ["O", 0.7555, 0.9137, 0.2826], ["O", 0.7558, 0.8391, 0.5499], ["Sc", 0.5848, 0.497, 0.3025], ["Sc", 0.5574, 0.6676, 0.5204], ["Sc", 0.457, 0.8821, 0.5568], ["O", 0.6928, 0.3366, 0.7803], ["O", 0.1305, 0.8859, 0.7538], ["O", 0.4831, 0.3687, 0.8095], ["O", 0.9089, 0.8684, 0.3713], ["O", 0.1482, 0.2806, 0.4844], ["O", 0.3857, 0.7058, 0.3788], ["O", 0.6657, 0.1382, 0.7088], ["O", 0.0326, 0.464, 0.392], ["O", 0.4492, 0.4332, 0.6969], ["O", 0.7864, 0.4037, 0.4604], ["O", 0.3115, 0.1394, 0.6911], ["O", 0.4651, 0.3218, 0.3533], ["Sc", 0.3405, 0.3398, 0.4343], ["Sc", 0.2288, 0.4705, 0.5373], ["O", 0.6092, 0.9505, 0.3623], ["O", 0.5862, 0.3429, 0.2358], ["Sc", 0.0474, 0.2804, 0.6377], ["Sc", 0.8197, 0.9117, 0.6384], ["Al", 0.285, 0.8978, 0.7815], ["O", 0.7418, 0.6485, 0.2442], ["Sc", 0.696, 0.5074, 0.8178], ["O", 0.6076, 0.0907, 0.5294], ["Sc", 0.5588, 0.9372, 0.6904], ["O", 0.6731, 0.9852, 0.6145], ["O", 0.8768, 0.5366, 0.6753], ["Sc", 0.4483, 0.8891, 0.4215], ["O", 0.231, 0.3187, 0.5948], ["O", 0.768, 0.518, 0.3491], ["O", 0.043, 0.5328, 0.7493], ["O", 0.353, 0.831, 0.7258], ["O", 0.1768, 0.425, 0.8229], ["O", 0.0867, 0.1327, 0.8157], ["Al", 0.9707, 0.5179, 0.4548], ["Sc", 0.7561, 0.0218, 0.5262], ["O", 0.9461, 0.1072, 0.5841], ["Sc", 0.4131, 0.3005, 0.6197], ["O", 0.5738, 0.2941, 0.5621], ["O", 0.4363, 0.0603, 0.795], ["O", 0.3282, 0.9021, 0.4969], ["Sc", 0.3524, 0.1044, 0.3617], ["O", 0.335, 0.5918, 0.7259], ["O", 0.8689, 0.3104, 0.6308], ["O", 0.5042, 0.1086, 0.4123], ["O", 0.2479, 0.7476, 0.8297], ["Sc", 0.4881, 0.2385, 0.7471], ["O", 0.2622, 0.8839, 0.3769], ["Sc", 0.3701, 0.4507, 0.7777], ["O", 0.1179, 0.7439, 0.6384], ["O", 0.6109, 0.9141, 0.7835], ["Sc", 0.8772, 0.1042, 0.2532], ["Sc", 0.4517, 0.5971, 0.6536], ["Sc", 0.9675, 0.5633, 0.3077], ["O", 0.5237, 0.3436, 0.4636], ["O", 0.8844, 0.4616, 0.238], ["O", 0.8203, 0.5383, 0.5616], ["Sc", 0.4512, 0.1424, 0.5005], ["Sc", 0.5391, 0.7618, 0.3144], ["O", 0.4438, 0.8404, 0.2646], ["Sc", 0.2541, 0.8259, 0.2897], ["Sc", 0.7977, 0.6723, 0.4042], ["O", 0.7265, 0.1499, 0.2272], ["O", 0.3859, 0.0465, 0.2822], ["O", 0.0622, 0.5036, 0.5158], ["O", 0.1646, 0.6122, 0.2895], ["O", 0.8837, 0.5066, 0.8603], ["O", 0.8308, 0.7332, 0.6319], ["O", 0.5472, 0.5276, 0.5933], ["Sc", 0.9731, 0.5183, 0.5989], ["O", 0.705, 0.617, 0.4843], ["O", 0.4399, 0.9876, 0.6272], ["O", 0.67, 0.1732, 0.8853], ["O", 0.6348, 0.6633, 0.3561], ["O", 0.041, 0.7682, 0.2844], ["Sc", 0.668, 0.124, 0.8022], ["Sc", 0.1549, 0.8862, 0.4534], ["O", 0.014, 0.0269, 0.2413], ["Sc", 0.0823, 0.5456, 0.832], ["Sc", 0.6457, 0.1834, 0.6151], ["O", 0.6883, 0.2454, 0.321], ["O", 0.5146, 0.6335, 0.8101], ["O", 0.5962, 0.3149, 0.6678], ["Sc", 0.4194, 0.7407, 0.7943], ["O", 0.616, 0.7738, 0.6862], ["O", 0.0434, 0.9143, 0.5171], ["O", 0.8848, 0.2501, 0.7896], ["Al", 0.7307, 0.3099, 0.2482], ["Sc", 0.0253, 0.273, 0.4122], ["O", 0.7449, 0.6196, 0.742], ["O", 0.3868, 0.5164, 0.4809], ["O", 0.0598, 0.9706, 0.6458], ["Sc", 0.7122, 0.7833, 0.7718], ["Sc", 0.9002, 0.8319, 0.2824], ["O", 0.2124, 0.3491, 0.3729], ["Sc", 0.2422, 0.9702, 0.6324], ["Sc", 0.1191, 0.1209, 0.5405], ["Al", 0.0484, 0.2649, 0.7908], ["O", 0.4149, 0.5486, 0.2822], ["Sc", 0.2385, 0.5331, 0.3459], ["Sc", 0.6467, 0.3195, 0.3925], ["O", 0.7784, 0.7191, 0.8492], ["O", 0.8669, 0.0921, 0.4508], ["O", 0.1434, 0.4946, 0.6269], ["Al", 0.6763, 0.4392, 0.5116], ["Sc", 0.5685, 0.0412, 0.289], ["O", 0.9284, 0.1634, 0.3353], ["O", 0.2597, 0.1095, 0.4412], ["O", 0.4048, 0.6766, 0.5794], ["Sc", 0.1934, 0.64, 0.6915], ["H", 0.7776, 0.6007, 0.22], ["H", 0.1029, 0.0583, 0.2224], ["H", 0.3809, 0.5439, 0.2427], ["H", 0.4985, 0.256, 0.2431], ["H", 0.0879, 0.1042, 0.8555], ["H", 0.874, 0.7638, 0.8628], ["H", 0.8307, 0.4068, 0.8704], ["H", 0.5831, 0.1716, 0.894]]}, "definitions": "The barrier for holes is the channel's valence edge less the insulator's, and that for electrons is the insulator's conduction edge less the channel's. By our own rule, the glass's valence edge passes over one filled level for every 20 anions, which in oxides usually puts it 0.2 to 0.7 eV under the highest, and with nitrogen can put it further. Its conduction edge passes over up to as many empty levels that are spread over fewer than ten atoms.", "run_times": ["r²SCAN and HSE06 on the channel in our DFT code, 2 runs (3 to 12 atoms): 8 to 30 s each on 16 vCPUs (AMD EPYC, Intel Xeon).", "melt, quench and vibrations of the glass with PET-MAD, 6 runs (105 atoms): 1,690 to 1,758 s each on 4 vCPUs (AMD EPYC).", "r²SCAN relaxation of the glass in our DFT code, 6 runs (105 atoms): 90 to 302 s each on 16 vCPUs (AMD EPYC, Intel Xeon).", "levels of the glass in our DFT code, once with HSE06 and twice with dielectric-dependent PBE0, 6 runs (105 atoms): 228 to 776 s each on 16 vCPUs (AMD EPYC, Intel Xeon).", "melt and quench of the film with PET-MAD, 16 runs (132 atoms): 1,525 to 1,993 s each on 4 vCPUs (AMD EPYC).", "relaxation of the sheet on the film with PET-MAD and D3, 16 runs (168 atoms): 398 to 735 s each on 4 vCPUs (AMD EPYC).", "r²SCAN+rVV10 relaxation of the stack in our DFT code, 16 runs (168 atoms): 62 to 226 s each on 16 vCPUs (AMD EPYC, Intel Xeon)."]}